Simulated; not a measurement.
{"formula": "Ni5CoSe8", "space_group": "F-43m", "property": "electric field gradients and quadrupole couplings", "method": {"name": "r²SCAN", "program": "our DFT code", "known_error": "In our tests on 74 crystals, none a known magnet or with a U, 83 quadrupole couplings lay typically 10% from the measured ones, but small ones can be far off, and in four salts with nearly degenerate d orbitals Fe's Mössbauer splittings were mostly 1.6 to 3 times too large."}, "notes": ["The gradients are for atoms at rest. Vzz is the tensor's principal value of largest size. A coupling is the size of eQVzz/h, for the isotope's tabulated quadrupole moment Q (Stone, IAEA, INDC(NDS)-0833, 2021). A site's number counts its element's sites in the structure's order.", "The gradients are those of the magnetic state, whose order, uneven filling of the orbitals or slight distortion can give a site a gradient or an asymmetry that the structure's symmetry forbids. Where it makes a site's atoms differ, the largest is given. An NQR line leaves out the hyperfine field of that order, which would split it.", "The remaining notes are on the crystal's structure and ground state.", "Without a U, r²SCAN can turn an insulating sulfide or selenide with moments into a metal, as r²SCAN did GaV₄S₈ in our tests, though most such metals had no gap in HSE06 either.", "r²SCAN can give a metal moments that are too large, or that the real one lacks, and can choose the wrong order."], "caution": "Some of these results are doubtful; see the notes after them.", "structure": {"cell": {"a": 10.001}, "sites": [["Ni", "4a", 0, 0, 0], ["Ni", "16e", 0.6254, 0.6254, 0.6254], ["Co", "4c", 0.25, 0.25, 0.25], ["Se", "16e", 0.3833, 0.3833, 0.3833], ["Se", "16e", 0.8669, 0.8669, 0.8669]], "relaxed_in": "r²SCAN", "starting_structure": "a calculated one from the Alexandria database"}, "values": {"sites": {"Ni1": {"Vzz_1e21_V_per_m2": 0.0}, "Ni2": {"Vzz_1e21_V_per_m2": -2.11, "asymmetry": 0.0, "Vzz_axis": "along ⟨111⟩", "isotope": "61Ni", "quadrupole_coupling_size_MHz": 8.25, "highest_NQR_line_MHz": 4.12}, "Co": {"Vzz_1e21_V_per_m2": 0.0}, "Se1": {"Vzz_1e21_V_per_m2": -1.82, "asymmetry": 0.0}, "Se2": {"Vzz_1e21_V_per_m2": 1.03, "asymmetry": 0.0}}}, "ground_state": {"method": "r²SCAN", "program": "our DFT code", "energy_above_hull_meV_per_atom": 13, "magnetic_order": "ferrimagnetic"}, "notes_on_the_results": {"notes": ["By Löwdin's projections, Ni2's d orbitals hold 8.67 electrons, and dxy + dx²−y² − (dxz + dyz)/2 − dz² is −0.04, with z along the axis of Vzz. These counts move charge from anions to cations, so they compare only between sites with like neighbours, and to about 0.03 electron. A positive imbalance makes Vzz more positive, but uneven p orbitals, which aren't counted, often outweigh it.", "The gradient at Ni2 is less sure than the known error says. In our repeats of gradients over 0.3 × 10²¹ V/m² that passed our other checks, our DFT code's and VASP's sizes differed by over a quarter at 17 of 48 sites of Ni and 12 of 44 of Ir, against 4% of all others.", "At Se1 and Se2, a coarser mesh of k-points may change the gradient by up to a quarter, or by 0.04 × 10²¹ V/m² where it is small.", "The remaining notes are on the crystal's structure and ground state.", "The crystal lies 13 meV per atom above another structure of this formula, one from our own calculations in space group R-3m."]}, "run_times": {"this_property": ["Our DFT code, r²SCAN single point with electric field gradients (14 atoms, 9×9×9 k-mesh, spin-polarised): 65 s on 16 vCPUs (AMD EPYC).", "Our DFT code, r²SCAN single point with electric field gradients (14 atoms, 7×7×7 k-mesh, spin-polarised): 94 s on 4 vCPUs (AMD EPYC).", "Our DFT code, r²SCAN single point (14 atoms, 7×7×7 k-mesh, spin-polarised): 2.6 min on 4 vCPUs (AMD EPYC).", "Together these used 34 vCPU-minutes."]}}